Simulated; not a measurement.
{"formula": "SrAl3Si", "space_group": "I4mm", "property": "optical response and colour of a metal", "method": {"name": "r²SCAN", "program": "dft", "known_error": "In our tests on 21 metals, its reflectance near 633 nm missed the measured one by 4 percentage points in the median, but by 19 to 28 in copper, TiN and AuAl₂, and in an earlier test by 38 in VN."}, "notes": ["The spectrum is that of independent particles, without local fields or spin–orbit coupling. The free electrons' damping isn't calculated, but taken as 0.1 eV. The transitions between bands are smeared by 0.1 eV, and their lifetimes, which would smooth peaks and dips, are left out.", "A reflectance is a flat surface's at normal incidence, and the colour is that of its mirror reflection in daylight. They and ε are means over polarisations. The film is free-standing and has that mean ε, and the sunlight is AM1.5G. The sphere is far smaller than the wavelength, and a value for a range is a mean over photon energy.", "The lowest plasmon is taken as the first energy at which ε₁ rises through zero with an ε₂ under 2, or under 5 if that zero is sharp. The strongest peak of energy loss can lie far higher. Over 8 eV ε₁ often grazes zero, so the plasmon can be many eV wide, and another zero could have counted. Its energy hasn't been tested against measurement."], "values": {"unscreened_plasma_energy_of_free_electrons_eV": 5.15, "least_unscreened_plasma_energy_over_polarisations_eV": 3.02, "polarisation_of_plasmon_and_onset": "across c", "lowest_plasmon_eV": 13.4, "interband_onset_eV": null, "reflectance_percent": {"450 nm": 58, "550 nm": 59, "633 nm": 55, "650 nm": 55}, "permittivity_at_633_nm": {"ε1": 8.5, "ε2": 25}, "interband_ε2": {"0.5 eV": 31, "0.75 eV": 21, "1 eV": 18, "1.25 eV": 19, "1.5 eV": 18, "2 eV": 25, "3 eV": 22, "5 eV": 5.0}, "colour_CIELAB": {"L*": 81, "a*": -3, "b*": 0, "C*": 3}, "sunlight_absorbed_by_an_opaque_piece_percent": 41, "daylight_through_a_10_nm_film_percent": 15, "width_of_hyperbolic_range_eV": 0.02, "absorption_of_a_small_sphere_in_water_um2_per_um3": {"400 to 700 nm": 11, "700 to 1350 nm": 4.8}, "mean_interband_ε2_from_800_to_2500_nm": 20}, "structure": {"cell": {"a": 4.461, "c": 10.66}, "sites": [["Sr", "2a", 0, 0, 0], ["Al", "2a", 0, 0, 0.3785], ["Al", "4b", 0, 0.5, 0.2452], ["Si", "2a", 0, 0, 0.6186]], "relaxed_in": "r²SCAN", "starting_structure": "a calculated one from the Alexandria database"}, "ground_state": {"method": "r²SCAN", "program": "dft", "energy_above_hull_meV_per_atom": 51, "magnetic_order": "none"}, "notes_on_the_results": {"notes": ["The free electrons' plasma energy is 5.15 eV (5.9 across c and 3.0 along c). The plasmon is given for light polarised across c, where the crystal conducts best. That polarisation's ε₁ first rises through zero at 1.63 eV, but with an ε₂ of 21 that is too damped to count as a plasmon. The lowest zero that is sharp, or has little loss, is the plasmon at 13.40 eV.", "Up to 8 eV, the mean ε₂ of the transitions between bands has a local peak of 29 at 2.2 eV. For light polarised across c, the ε₂ of the transitions between bands is already over 1 at 0.3 eV, the lowest energy that is looked at, so no onset is given. A clear window, in which it stays under 1 just above the plasmon, is looked for only where the plasmon lies under 5 eV.", "The absorption of a small sphere of it in water has no strong, clear peak between 0.5 and 5 eV, but rises to 71 μm² per μm³ by 5 eV. The sphere's plasmon needs ε₁ near −3.5 and a small ε₂.", "From 0.63 eV to 1.63 eV, ε₁ is negative for one polarisation and positive for another, and that is the widest of several such stretches. But to count as hyperbolic it has to be larger in size than ε₂ in both, and no such range is 0.05 eV wide. Within that stretch it comes nearest at 0.84 eV, where ε is −32 + 31i across c and 11 + 10i along c."]}, "run_times": {"this_property": ["r²SCAN single point with independent-particle optics (5 atoms, 576 k-points, 50 bands, k·p interpolation between the k-points): 36 s on 4 vCPUs (AMD EPYC)."]}}